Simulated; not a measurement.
{"formula": "Ca2LaNbO6", "space_group": "Pc", "property": "lattice thermal conductivity", "of": {"temperature_K": 300}, "method": {"name": "the phonons' Boltzmann equation with three-phonon, four-phonon and isotope scattering, and wave-like tunnelling between branches, on forces from r²SCAN", "program": "The DFT code, phono3py 4.13 and FourPhonon 1.3, with our own scripts for the force constants", "known_error": "In our test of r²SCAN near 300 K on 7 crystals with such strongly damped phonons, it was typically a factor of 1.4 from the measured value, and mostly too low."}, "notes": ["The crystal is taken as perfectly ordered, and any mixing of its elements on one kind of site, as in a solid solution, would usually lower the conductivity, and greatly if their masses differ widely.", "The conductivity is a mean over directions, for the perfect lattice as it is at 0 K, whether or not that survives to this temperature.", "The force constants were fitted to the forces in 142 randomly displaced supercells, with Born charges found by perturbation theory with r²SCAN.", "The strongest bonds set the cubic forces' share, which says little of a loosely held atom.", "The carriers' medians are weighted by the heat that each mode carries, and that of the free path needn't be the product of the other two. These medians follow whichever modes still carry the heat, so more scattering can raise them.", "Branches are counted from the lowest at each wavevector.", "The phonons' mesh has 315 wavevectors, and a listed mode's share of the heat is that of all its equivalent wavevectors together. The modes nearest Γ also stand for the longer waves that the mesh misses, so their shares, and those of the lowest frequencies, depend on the mesh. The four-phonon rates are sampled at random, so the lifetime and share of a mode that is scattered mostly that way can be far off.", "Tunnelling between branches is in the conductivity, and is left out of the shares of the heat and of the medians.", "An element's sites are numbered in the order in which the structure lists them.", "Wavevectors q are in the reciprocal axes of the conventional cell.", "The remaining notes are on the crystal's structure and ground state.", "In a wide-gap oxide of Ti, V, Nb, Ta, Mo or W, the gap in r²SCAN is typically 0 to 15% below the measured edge of absorption, by our tests."], "caution": "Some of these results are doubtful; see the notes after them.", "structure": {"cell": {"a": 5.658, "b": 5.903, "c": 9.924, "beta": 124.66}, "sites": [["Ca", "2a", 0, 0.1942, 0], ["Ca", "2a", 0.2284, 0.2478, 0.7461], ["La", "2a", 0.461, 0.3036, 0.4913], ["Nb", "2a", 0.7265, 0.2474, 0.2437], ["O", "2a", 0.0674, 0.0676, 0.2998], ["O", "2a", 0.3893, 0.4273, 0.1934], ["O", "2a", 0.4823, 0.0314, 0.6762], ["O", "2a", 0.617, 0.2978, 0.0165], ["O", "2a", 0.8454, 0.1949, 0.4751], ["O", "2a", 0.9694, 0.4706, 0.8139]], "relaxed_in": "r²SCAN", "starting_structure": "a guess, made by putting other elements into another crystal's structure, and relaxing or resizing it with learned potentials"}, "values": {"conductivity_W_per_m_K": 1.6, "conductivity_by_axis_W_per_m_K": {"a": 1.5, "b": 1.6, "c": 1.6}, "isotopically_pure_conductivity_W_per_m_K": 1.6, "conductivity_in_100_nm_grains_W_per_m_K": 1.4, "conductivity_by_axis_within_one_100_nm_grain_W_per_m_K": {"a": 1.4, "b": 1.4, "c": 1.4}, "frequency_below_which_heat_is_carried_in_100_nm_grains_cm-1": {"50%": 53, "90%": 309}, "percent_of_heat_by_the_lowest_three_branches_in_100_nm_grains": 65, "lattice_thermal_diffusivity_mm2_per_s": 0.65, "isochoric_heat_capacity_MJ_per_m3_K": 2.46, "heat_carriers": {"median_free_path_nm": 16, "median_speed_km_per_s": 3.2, "median_lifetime_ps": 4.6, "percent_of_heat_capacity_that_carries_half_the_heat": 0.26}, "frequency_below_which_heat_is_carried_cm-1": {"50%": 52, "90%": 276}, "percent_of_heat_by_frequency_cm-1": {"0 to 50": 43, "50 to 100": 32, "100 to 150": 4, "150 to 200": 4, "200 to 250": 5, "250 to 300": 4, "300 to 350": 3, "350 to 400": 2, "over 400": 4}, "percent_of_heat_by_branch": {"1": 24, "2": 28, "3": 20, "4": 1, "5": 1, "6": 1, "7 to 60": 25}, "modes_that_carry_the_most_heat": [{"branch": 3, "at": "q = (0, 0, 1/5)", "equivalent_wavevectors": 2, "frequency_cm-1": 52, "speed_km_per_s": 5.9, "lifetime_ps": 9.8, "percent_of_heat": 6.0}, {"branch": 1, "at": "q = (0, 1/7, 0)", "equivalent_wavevectors": 2, "frequency_cm-1": 28, "speed_km_per_s": 3.3, "lifetime_ps": 18, "percent_of_heat": 4.0}, {"branch": 1, "at": "q = (1/9, 0, −1/5)", "equivalent_wavevectors": 2, "frequency_cm-1": 26, "speed_km_per_s": 3.3, "lifetime_ps": 20, "percent_of_heat": 3.6}, {"branch": 3, "at": "q = (0, 1/7, 0)", "equivalent_wavevectors": 2, "frequency_cm-1": 53, "speed_km_per_s": 6.0, "lifetime_ps": 5.0, "percent_of_heat": 3.6}, {"branch": 2, "at": "q = (0, 1/7, 0)", "equivalent_wavevectors": 2, "frequency_cm-1": 31, "speed_km_per_s": 3.7, "lifetime_ps": 13, "percent_of_heat": 3.5}, {"branch": 1, "at": "q = (0, 0, 1/5)", "equivalent_wavevectors": 2, "frequency_cm-1": 28, "speed_km_per_s": 3.4, "lifetime_ps": 16, "percent_of_heat": 3.3}, {"branch": 3, "at": "q = (1/9, 0, 0)", "equivalent_wavevectors": 2, "frequency_cm-1": 52, "speed_km_per_s": 6.0, "lifetime_ps": 5.0, "percent_of_heat": 3.3}, {"branch": 2, "at": "q = (0, 0, 1/5)", "equivalent_wavevectors": 2, "frequency_cm-1": 31, "speed_km_per_s": 3.7, "lifetime_ps": 13, "percent_of_heat": 3.2}], "heat_capacity_weighted_anharmonic_linewidth_percent_of_frequency": 5.6, "cubic_forces_at_classical_thermal_displacements_percent_of_harmonic": 15, "four_phonon_percent_of_heat_carrying_phonons_scattering": 19, "tunnelling_percent_of_conductivity": 40}, "ground_state": {"method": "r²SCAN", "program": "dft", "energy_above_hull_meV_per_atom": 0, "magnetic_order": "none"}, "notes_on_the_results": {"notes": ["The conductivity would be 18% higher without four-phonon scattering, and unchanged in the relaxation-time approximation.", "Our own correction for the longest sound waves, which phono3py's mesh samples poorly, gives 13% of the conductivity.", "The grains' walls are taken to scatter every phonon. The conductivity in grains includes 0.64 W/(m K) of tunnelling, which was calculated again with the walls' scattering added to the modes' widths. The values by axis within one grain include tunnelling.", "Tunnelling isn't calculated again for the mean values without four-phonon scattering and with one isotope of each element, but is held at 0.64 W/(m K).", "By the fitted force constants, the lowest optical mode at Γ is 77 cm⁻¹, moving the atoms mostly along a, with 50% of its kinetic energy on La, 25% on Nb and 19% on O; and the lowest mode of the waves that double the cell, at q = (1/2, 1/2, 1/2), is 53 cm⁻¹, with 42% of its kinetic energy on La, 24% on O, 22% on Ca (18% on Ca1) and 12% on Nb. A mode can be low because its atoms are heavy, so these shares needn't show which atom is held most loosely.", "At 300 K its phonons are strongly damped. Heat then also shifts their frequencies, which is left out, and can change the value by a third or more.", "A separate calculation of its harmonic spectrum, by frozen waves, found no imaginary mode at its own wavevectors."]}, "run_times": {"this_property": ["Drawing of randomly displaced supercells: 5 s on 4 vCPUs (AMD EPYC).", "r²SCAN single point, 144 runs: from 5 s (60 atoms, 6 k-points) to 49 s (80 atoms, 2×2×2 k-mesh) on 16 vCPUs, summing to 45 min.", "r²SCAN single point, 2 runs (60 atoms, 4 k-points): 16 s each on 4 vCPUs (Intel Xeon).", "r²SCAN DFPT permittivity and Born charges with their ground state (20 atoms, 36 k-points, further k-points of its own for the field's response): 22 s on 16 vCPUs (AMD EPYC).", "phono3py and FourPhonon, phonon Boltzmann transport with three-phonon scattering and randomly sampled four-phonon processes, after a fit of force constants to given forces (20 atoms, 315 three-phonon q-points): 12 min on 16 vCPUs (AMD EPYC).", "Together these used 15 vCPU-hours."]}}